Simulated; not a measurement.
{"formula": "RbPuTe2", "space_group": "P6_3/mmc", "property": "refractive index and optical absorption", "method": {"name": "r²SCAN+rVV10 by independent particles, moved to HSE06's gap, without excitons, local fields, phonons or spin–orbit coupling", "program": "dft", "known_error": "We have no test on magnets, and in our tests on 54 other crystals with direct gaps over 1.2 eV, it missed the refractive index measured below the gap by 3% on average."}, "notes": ["Spin–orbit coupling, which is left out, splits a partly filled f shell, and may change the gap and this spectrum markedly.", "The onsets share the error of HSE06's gap. We have no test on such magnets, and in our tests on four magnetic dioxides of actinides HSE06 missed the measured gap by 0.3 eV on average.", "The remaining notes are on the crystal's structure and ground state.", "A partly filled 5f shell has several states in r²SCAN, and a calculation can end in one that is up to 0.1 eV per atom above the lowest, with another gap and another ranking of the magnetic orders.", "r²SCAN+rVV10 can choose the wrong magnetic order, or give one to a crystal that really has none."], "caution": "Some of these results are doubtful; see the notes after them.", "values": {"refractive_index_at_long_wavelengths": 2.4, "electronic_permittivity": 5.75, "refractive_index_at_589_nm": 2.78, "refractive_index_at_589_nm_by_polarisation": {"across c": 2.96, "along c": 2.38}, "birefringence_at_long_wavelengths": 0.247, "birefringence_at_589_nm": 0.584, "abbe_number": null, "onset_of_direct_absorption_at_1_per_μm_eV": 2.13, "onset_above_band_gap_eV": 0.73, "onset_of_direct_absorption_at_10_per_μm_eV": 2.33, "direct_absorption_at_589_nm_per_μm": 0.53, "efficiency_of_an_ideal_solar_cell_0.5_μm_thick_by_direct_absorption_percent": 12.3}, "structure": {"cell": {"a": 4.609, "c": 16.781}, "sites": [["Rb", "2c", "1/3", "2/3", 0.25], ["Pu", "2a", 0, 0, 0], ["Te", "4f", "1/3", "2/3", 0.6017]], "relaxed_in": "r²SCAN+rVV10", "starting_structure": "a calculated one from the Alexandria database"}, "ground_state": {"method": "r²SCAN+rVV10", "program": "dft", "energy_above_hull_meV_per_atom": 0, "magnetic_order": "ferromagnetic", "kind_of_order_is_decided_in_this_method": false}, "notes_on_the_results": {"notes": ["Every transition is moved up by 1.32 eV, which makes the least direct gap 1.87 eV, as in HSE06. The band gap in HSE06 is 1.40 eV, and without phonons nothing is absorbed between the two.", "The transition across r²SCAN+rVV10's least direct gap, at Γ, is forbidden or nearly so: its Kane energy 2|p|²/m is under 0.01 eV. The first transition at that point whose mean Kane energy is 1 eV or more lies 1.29 eV higher.", "Some polarisation reaches 1 per μm at 2.10 eV, and at 2.33 eV all of them do, a spread of 0.22 eV. By axis, it is first reached at 2.12 eV across c and 2.33 eV along c.", "Up to 9 eV, the mean ε₂, smoothed by 0.1 eV, has peaks of 2.0 at 2.4 eV, 5.5 at 3.5 eV, 6.7 at 5.4 eV and 7.7 at 7.3 eV.", "Light of 589 nm lies above the direct gap, so the index there is the real part of a complex one, which we haven't tested and which can change fast with the wavelength. The mean index doesn't rise from 656 nm to 486, where it is 2.62 and 2.50, so it has no Abbe number.", "Sunlight (AM1.5G) offers 32.9 mA/cm² above the band gap of 1.40 eV, of which a film 500 nm thick on a mirror, with no reflection at its front, absorbs 12.5 by direct transitions. With only the radiative loss of a perfect absorber with that gap, a film's efficiency would be 12.3%. With so indirect a gap a real film also absorbs with a phonon's help, as silicon does, and could be far more efficient. That is as uncertain as the absorption near the edge.", "The shift exceeds the gap that it corrects, so the strength of the absorption near the edge is uncertain. Where that absorption is strong, the index is uncertain too, even at long wavelengths. In a magnet one shift for all transitions is crude, and those within an ion's own shell, which colour many such crystals, are missing. Its magnetic order, with its orbitals, has less symmetry than the given structure, and so adds to any difference between polarisations. Domains, or warmth, would average that part out. With Pu, spin–orbit coupling could lower the edge by anything from almost nothing to about 1.2 eV, and no value from this spectrum is corrected for that. If p, d or f levels of Pu and Te form a band edge, spin–orbit coupling mixes them, which can brighten a weak or forbidden transition, though not one that parity forbids, and can shrink the spread between polarisations. r²SCAN+rVV10 misplaces the f levels of Pu, so the transitions from or to them are unreliable.", "The order of its spins splits polarisations that the given structure makes alike, so the spread of the onsets is unsure, and the birefringence may owe something to that order.", "The remaining notes are on the crystal's structure and ground state.", "The ground state's moments on plutonium are the spins alone, without the orbital moments that spin–orbit coupling brings. The real moments on plutonium, and their order, may be quite different, or they may vanish.", "The gap depends on the magnetic order: on the k-points of the final runs in r²SCAN+rVV10, an order with opposed spins at +8.7 meV per Pu has a gap about 0.4 eV wider than the given order's.", "A distortion to a lower symmetry strains the crystal by up to 1.0% and shifts atoms by up to 0.04 Å, which is averaged out in the structure that is given.", "In r²SCAN+rVV10, a gap as narrow as this crystal's is often half the real one, or less."]}, "run_times": {"this_property": ["HSE06 single point with band energies, 2 runs (8 atoms, 30 k-points, bands at 5 k-points, spin-polarised): 7.5 to 43 min each on 16 vCPUs (Intel Xeon).", "PBEsol+U single point, 2 runs (8 atoms, 12 k-points, spin-polarised): 17 to 43 s each on 4 vCPUs (Intel Xeon).", "PBEsol+U search for the lowest filling of the orbitals (8 atoms, 12 k-points, spin-polarised, light settings): 3.8 min on 4 vCPUs (Intel Xeon).", "r²SCAN+rVV10 single point with independent-particle optics (8 atoms, 128 k-points, 77 empty bands, k·p interpolation between the k-points, spin-polarised): 49 min on 4 vCPUs (Intel Xeon).", "r²SCAN+rVV10 single point with independent-particle optics (8 atoms, 128 k-points, 1 k-point for the optics, 39 empty bands, spin-polarised): 77 s on 16 vCPUs (Intel Xeon).", "Together these used 17 vCPU-hours."]}}